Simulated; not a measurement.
{"formula": "Pd12CuIn3", "space_group": "P4/mmm", "property": "relaxed structure and formation energy", "method": {"name": "r²SCAN", "program": "dft", "known_error": "On alloys and other crystals with few anions or none in our tests, it missed measured formation enthalpies by 0.05 eV per atom and volumes by 1.5% on average. Its competing phases and elements may have used any of our builds. Put on one zero, their energies agreed within 0.13 meV per atom in nine of ten, but about one magnetic run in fifty ended in another state."}, "notes": ["A learned potential took the relaxation's first steps, and DFT finished it. No distortion of lower symmetry was looked for, except any that an order of spins or orbitals brings, so the crystal may be unstable against one.", "The hull is built from a list of measured and predicted phases of these elements, in the same method. Most of those were relaxed by a learned potential and then loosely by DFT, which in a few left the potential's cell as it was.", "In our tests the cohesive energies of 22 transition metals missed by 0.4 eV per atom on average, and a compound carries its elements' errors in proportion.", "The states at the Fermi level are averaged over about 0.1 eV.", "A label such as Pd1 counts that element's sites, in the structure's order.", "The formation energy is relative to fcc Pd (ferromagnetic in r²SCAN, unlike the real metal; the moments lower that metal by about 10 meV per Pd atom), fcc Cu and tetragonal In.", "Our list of phases has no other structure of this formula, so none was compared."], "structure": {"cell": {"a": 4.002, "c": 15.508}, "sites": [["Pd", "1a", 0, 0, 0], ["Pd", "1b", 0, 0, 0.5], ["Pd", "2g", 0, 0, 0.2424], ["Pd", "4i", 0, 0.5, 0.1163], ["Pd", "4i", 0, 0.5, 0.3712], ["Cu", "1c", 0.5, 0.5, 0], ["In", "1d", 0.5, 0.5, 0.5], ["In", "2h", 0.5, 0.5, 0.244]], "relaxed_in": "r²SCAN", "before_relaxation": {"source": "a calculated one from the Alexandria database", "space_group": "P4/mmm", "cell": {"a": 4.026, "c": 15.869}, "sites": [["Pd", "1a", 0, 0, 0], ["Pd", "1b", 0, 0, 0.5], ["Pd", "2g", 0, 0, 0.2431], ["Pd", "4i", 0, 0.5, 0.1166], ["Pd", "4i", 0, 0.5, 0.3714], ["Cu", "1c", 0.5, 0.5, 0], ["In", "1d", 0.5, 0.5, 0.5], ["In", "2h", 0.5, 0.5, 0.2443]]}}, "values": {"formation_energy_eV_per_atom": -0.365, "energy_above_hull_meV_per_atom": 34, "cohesive_energy_eV_per_atom": 4.13, "band_gap_eV": 0.0, "states_at_fermi_level_per_eV_per_atom": 0.67, "unenhanced_sommerfeld_coefficient_mJ_per_K2_per_mol_of_atoms": 1.58, "density_g_per_cm3": 11.27, "volume_Å3_per_atom": 15.52, "magnetic_order": "none", "dimensions_of_bonding": 3, "is_polar": false, "nearest_neighbours_Å": {"Pd–Cu": 2.69, "Pd–Pd": 2.69, "Pd–In": 2.81}, "neighbours": {"Pd1": "8 Pd at 2.69 Å and 4 Cu at 2.83 Å [cuboctahedron]", "Pd2, Pd3 and Pd5": "8 Pd at 2.80 to 2.83 Å and 4 In at 2.81 to 2.83 Å [cuboctahedron]", "Pd4": "8 Pd (2 at 2.69, 2 at 2.80 and 4 at 2.83 Å), 2 Cu at 2.69 Å and 2 In at 2.82 Å [cuboctahedron]", "Cu": "12 Pd (8 at 2.69 and 4 at 2.83 Å) [cuboctahedron]", "In1 and In2": "12 Pd at 2.81 to 2.83 Å [cuboctahedron]"}, "shortest_distances_of_other_pairs_Å": {"Cu–In": 3.78, "In–In": 3.97}, "lowest_mixture_of_other_formulas": [{"formula": "Pd4In", "space_group": "I4/m", "share_of_atoms": 0.625, "formation_energy_eV_per_atom": -0.414, "structure_is_from": "our own calculations"}, {"formula": "Pd3In", "space_group": "I4/mmm", "share_of_atoms": 0.25, "formation_energy_eV_per_atom": -0.503, "structure_is_from": "the Materials Project"}, {"formula": "PdCu", "space_group": "Pm-3m", "share_of_atoms": 0.125, "formation_energy_eV_per_atom": -0.124, "structure_is_from": "the Materials Project"}], "energy_above_that_mixture_meV_per_atom": 34}, "notes_on_the_results": {"notes": ["The relaxed crystal is itself among the listed phases, one from Alexandria.", "No lower state came from starting with parallel or opposed spins."]}, "run_times": {"relaxation_and_ground_state": ["The learned potential PET-MAD, first guess at the structure, which DFT may not use (16 atoms): 12 s on 4 vCPUs (AMD EPYC).", "r²SCAN single point, 3 runs (16 atoms): from 18 s (196 k-points, light settings) to 26 s (243 k-points, light settings) on 4 vCPUs (Intel Xeon), summing to 64 s.", "r²SCAN single point, 9 runs: from 12 s to 37 s (both of those: 16 atoms, 243 k-points, spin-polarised, light settings) on 16 vCPUs, summing to 3.3 min.", "r²SCAN relaxation (16 atoms, 196 k-points, 5 steps): 17 s on 16 vCPUs (Intel Xeon).", "r²SCAN single point with band energies (16 atoms, 196 k-points, bands at 103 k-points): 14 s on 16 vCPUs (AMD EPYC).", "Together these used 66 vCPU-minutes."]}}